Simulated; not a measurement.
{"formula": "MnTeS2", "space_group": "P2/m", "property": "Bader charges", "method": {"name": "r²SCAN+rVV10, with Bader's analysis of the density", "program": "our DFT code", "known_error": "In our tests on over 100 crystals, our DFT code's and VASP's mean charges of an element differed by 0.01 e in the median, and by about 0.3 e at most, in perchlorates, where our DFT code's match a calculation with all the electrons."}, "notes": ["A Bader charge is not an oxidation state: in a salt it's usually smaller, and in an alloy it also counts how the atoms share the space.", "Our own script averages the atoms' charges, and gives any maximum of the density on a bond between two like atoms of a non-metal or metalloid to those atoms.", "Electrons between the atoms, as in an electride, count as an atom's unless the density has a maximum there.", "The values leave out spin–orbit coupling.", "The remaining notes are on the crystal's structure and ground state.", "Without a U, r²SCAN+rVV10 can turn an insulating sulfide or selenide with moments into a metal, as r²SCAN did GaV₄S₈ in our tests, though most such metals had no gap in HSE06 either.", "r²SCAN+rVV10 can give a metal moments that are too large, or that the real one lacks, and can choose the wrong order."], "caution": "The crystal's structure or ground state is in some doubt; see the notes after the results.", "values": {"mean_charges_e": {"Mn": 1.33, "Te": 0.08, "S": -0.7}, "mean_basin_volumes_Å3": {"Mn": 8.8, "Te": 37.2, "S": 23.7}}, "structure": {"cell": {"a": 5.776, "b": 6.568, "c": 10.018, "beta": 100.61}, "sites": [["Mn", "1a", 0, 0, 0], ["Mn", "1b", 0, 0.5, 0], ["Mn", "2j", 0.5, 0.2479, 0], ["Te", "4o", 0.263, 0.2746, 0.4485], ["S", "2m", 0.374, 0, 0.1367], ["S", "2n", 0.3759, 0.5, 0.1336], ["S", "4o", 0.1249, 0.2499, 0.8638]], "relaxed_in": "r²SCAN+rVV10", "starting_structure": "a calculated one from the Alexandria database"}, "ground_state": {"method": "r²SCAN+rVV10", "program": "our DFT code", "energy_above_hull_meV_per_atom": 56, "magnetic_order": "ferrimagnetic", "kind_of_order_is_decided_in_this_method": false}, "notes_on_the_results": {"notes": ["The remaining notes are on the crystal's structure and ground state.", "The crystal's relaxation began in space group Cm with 8 atoms in the primitive cell, and didn't keep that symmetry.", "The magnetic order is undecided, since a start with parallel spins from this structure ends lower.", "Against the structure on which the magnetic orders were first compared, the lowest one's relaxation strains the crystal by up to 9.0% and shifts atoms by up to 0.86 Å.", "Relaxed from the crystal's structure, a start with parallel spins ends as low or lower, so the magnetic order is in doubt."]}, "run_times": {"this_property": ["Our DFT code, r²SCAN+rVV10 single point with Bader charges (32 atoms, 200 k-points, spin-polarised): 24 min on 16 vCPUs (AMD EPYC)."]}}